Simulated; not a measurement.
{"material": "amorphous Mg₆₄Si₃₆ oxynitride with 8% N", "family": "silicate, aluminate and oxynitride glasses", "design": {"Al": 0, "Mg": 64, "Sr": 0, "La": 0, "Y": 0, "Sc": 0, "Ta": 0, "Ti": 0, "nitrogen": 8}, "nominal_atomic_percent": {"Mg": 27.73, "Si": 15.6, "O": 52.13, "N": 4.53}, "method": "A learned potential (a NEP fitted to r²SCAN) cooled 16 melts of about 398 atoms from 3840 K at 7 K/ps in LAMMPS. Anions were kept from pairing in the melts, and any percentage of N in the name is of the anions. The densities and neighbours are the potential's, at 300 K, over the 16 that stayed amorphous. The mean coordination counts the anions around a cation, which lie within 2.7 Å of Mg and 2.1 Å of Si, or 0.1 Å more for nitrogen. The neighbours are counted in the same way. The rest are means over small cells, which the potential quenched faster. r²SCAN in the DFT code relaxed the atoms without spin, in a cell whose volume the potential had set, and HSE06 was run on the result. A gap lies between a cell's highest filled and lowest empty levels at Γ, so tail and defect states count. The formation energy is from the elements' crystals and O₂ and N₂ molecules, with no correction. The quench is many orders of magnitude faster than any real melt's, and the glass has no hydrogen or pores, so a deposited film may be denser or lighter. This composition may crystallise, unmix or lose nitrogen when it is really melted.", "check_against_measurements": {"summary": "This method's density was compared with 56 measurements on bulk silicate, aluminate and oxynitride glasses, of which 23 were new after the potential's last refit. It was 4% low on average and 11% low at worst, in the only glass with Ta, and a change between two glasses was off by 3.7% (root mean square). Only one glass had Ti, and every one with nitrogen also had Mg, Sr, Sc, Y or La. The number density is the same quantity over the known mean mass, so it has the same errors. No deposited film was compared, and nor was any gap, formation energy or coordination number.", "properties": {"density": {"bar": "met", "least_change_taken_as_resolved": "8%"}, "number density": {"bar": "met", "least_change_taken_as_resolved": "8%"}}}, "density_g_per_cm3": {"mean": 2.807, "standard_error": 0.007}, "atoms_per_nm3": {"mean": 84.111, "standard_error": 0.196}, "mean_coordination": {"mean": 4.554, "standard_error": 0.012}, "formation_energy_ev_per_atom": {"mean": -2.742, "standard_error": 0.005}, "r2scan_gap_ev": {"mean": 3.491, "standard_error": 0.117}, "hse06_gap_ev": {"mean": 4.427, "standard_error": 0.125}, "each_glass_density_g_per_cm3": [2.833, 2.822, 2.806, 2.79, 2.807, 2.823, 2.804, 2.833, 2.801, 2.763, 2.797, 2.85, 2.779, 2.757, 2.811, 2.836], "neighbours": {"Mg": {"O": {"number": 4.56, "distance_angstrom": 2.089}, "N": {"number": 0.306, "distance_angstrom": 2.194}}, "Si": {"O": {"number": 3.424, "distance_angstrom": 1.643}, "N": {"number": 0.576, "distance_angstrom": 1.712}}}, "small_cells": {"asked": 6, "relaxed": 6, "with_hse06": 6, "whose_relaxation_ended_early": 0, "with_crystalline_order": 0}, "run_times": ["a learned potential's quench at 7 K/ps in LAMMPS, 4 melts to a run, 4 runs (397 to 399 atoms): 4,860 to 4,903 s each on 4 vCPUs (AMD EPYC).", "a learned potential's quench of 6 small cells in LAMMPS (81 atoms): 296 s on 4 vCPUs (AMD EPYC).", "r²SCAN relaxation, 6 runs (81 to 83 atoms): 15 to 37 s each on 16 vCPUs (AMD EPYC, Intel Xeon).", "r²SCAN single point, 6 runs (81 to 83 atoms): 6 to 10 s each on 16 vCPUs (AMD EPYC, Intel Xeon).", "HSE06 single point, 6 runs (81 to 83 atoms): 14 to 26 s each on 16 vCPUs (AMD EPYC, Intel Xeon)."]}